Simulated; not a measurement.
{"formula": "CaHgSn", "space_group": "P6_3mc", "property": "optical response and colour of a metal", "method": {"name": "r²SCAN", "program": "dft", "known_error": "In our tests on 21 metals, its reflectance near 633 nm missed the measured one by 4 percentage points in the median, but by 19 to 28 in copper, TiN and AuAl₂, and in an earlier test by 38 in VN."}, "notes": ["The spectrum is that of independent particles, without local fields or spin–orbit coupling. The free electrons' damping isn't calculated, but taken as 0.1 eV. The transitions between bands are smeared by 0.1 eV, and their lifetimes, which would smooth peaks and dips, are left out.", "A reflectance is a flat surface's at normal incidence, and the colour is that of its mirror reflection in daylight. They and ε are means over polarisations. The film is free-standing and has that mean ε, and the sunlight is AM1.5G. The sphere is far smaller than the wavelength, and a value for a range is a mean over photon energy.", "The lowest plasmon is taken as the first energy at which ε₁ rises through zero with an ε₂ under 2, or under 5 if that zero is sharp. The strongest peak of energy loss can lie far higher. Over 8 eV ε₁ often grazes zero, so the plasmon can be many eV wide, and another zero could have counted. Its energy hasn't been tested against measurement."], "structure": {"cell": {"a": 4.834, "c": 7.809}, "sites": [["Ca", "2a", 0, 0, 0], ["Hg", "2b", "1/3", "2/3", 0.1854], ["Sn", "2b", "1/3", "2/3", 0.7873]], "relaxed_in": "r²SCAN", "starting_structure": "a calculated one from the Materials Project"}, "values": {"unscreened_plasma_energy_of_free_electrons_eV": 1.63, "least_unscreened_plasma_energy_over_polarisations_eV": 1.19, "polarisation_of_plasmon_and_onset": "across c", "lowest_plasmon_eV": 11.2, "interband_onset_eV": null, "reflectance_percent": {"450 nm": 66, "550 nm": 65, "633 nm": 60, "650 nm": 58}, "permittivity_at_633_nm": {"ε1": 24, "ε2": 38}, "interband_ε2": {"0.5 eV": 3.3, "0.75 eV": 10, "1 eV": 19, "1.25 eV": 21, "1.5 eV": 22, "2 eV": 41, "3 eV": 14, "5 eV": 4.7}, "colour_CIELAB": {"L*": 84, "a*": -4, "b*": -2, "C*": 4}, "sunlight_absorbed_by_an_opaque_piece_percent": 44, "daylight_through_a_10_nm_film_percent": 9, "width_of_hyperbolic_range_eV": 0.0, "absorption_of_a_small_sphere_in_water_um2_per_um3": {"400 to 700 nm": 9.5, "700 to 1350 nm": 2.4}, "mean_interband_ε2_from_800_to_2500_nm": 16}, "ground_state": {"method": "r²SCAN", "program": "dft", "energy_above_hull_meV_per_atom": 0, "magnetic_order": "none"}, "notes_on_the_results": {"notes": ["The free electrons' plasma energy is 1.63 eV (1.8 across c and 1.2 along c). The plasmon is given for light polarised across c, where the crystal conducts best. That polarisation's ε₁ first rises through zero at 0.35 eV, but with an ε₂ of 9.2 that is too damped to count as a plasmon. The lowest zero that is sharp, or has little loss, is the plasmon at 11.20 eV.", "Up to 8 eV, the mean ε₂ of the transitions between bands has a local peak of 42 at 2.2 eV. For light polarised across c, the ε₂ of the transitions between bands is already over 1 at 0.3 eV, the lowest energy that is looked at, so no onset is given. A clear window, in which it stays under 1 just above the plasmon, is looked for only where the plasmon lies under 5 eV.", "The absorption of a small sphere of it in water has no strong, clear peak between 0.5 and 5 eV, but rises to 103 μm² per μm³ by 5 eV. The sphere's plasmon needs ε₁ near −3.5 and a small ε₂.", "From 2.17 eV to 2.33 eV, ε₁ is negative for one polarisation and positive for another. But to count as hyperbolic it has to be larger in size than ε₂ in both, and no such range is 0.05 eV wide. Within that stretch it comes nearest at 2.24 eV, where ε is 9.1 + 41i across c and −9.3 + 47i along c."]}, "run_times": {"this_property": ["r²SCAN single point with independent-particle optics (6 atoms, 486 k-points, 54 empty bands): 36 min on 4 vCPUs (AMD EPYC)."]}}